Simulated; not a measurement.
{"fragment": "CCHCHCHCC", "formula": "C6H3", "covered_by": "O*, 6 in the cell, or 5.8 a nm²", "face": "Ir(111)", "about": "Part of a network of reactions for the thermal atomic layer deposition of Ir on itself. The slab was cut from the crystal at rev-vdW-DF2's lattice (a = 3.859 Å), and is 11.1 Å thick, with its lowest 67% of atoms held. In rev-vdW-DF2's tests of this slab with Cl, CO and an adatom, a finer k-mesh than the energies' moved an energy of adsorption by up to 0.02 eV (1.0%), a wider cell (where the site was the same) by 0.05 eV (2.3%), and more held layers by 0.06 eV (2.9%), where the percentages are of those energies' mean size.", "method": "Plane-wave PAW DFT in our DFT code. rev-vdW-DF2 made the structures and vibrations, from starts that learned potentials proposed, and r²SCAN+rVV10, optB88-vdW and RPBE are single points on those structures. optB88-vdW is close kin to rev-vdW-DF2, so their agreement shows little. RPBE has no dispersion, so it binds large fragments too weakly, to the slab and to each other. A star marks what is adsorbed. Energies are electronic, with no zero-point energy unless they say so. PET-MAD ran with D3 dispersion. The slab is Ir96, with its lowest 64 atoms held, in a cell of 1.03 nm² by 30 Å, with a dipole correction. Its k-mesh is 2×2 shifted for structures and 3×3 shifted for energies, which are extrapolated from a Gaussian smearing of 0.2 eV. Each energy had a search for lower electronic states. rev-vdW-DF2's also tested for a magnet, and the other methods have spin only where it found one. In a bond or a structure the slab's atoms are marked (s) and the layer's (l), and z is from the slab's highest atom under the layer alone. Atoms count as bonded within 1.22 times the sum of their covalent radii plus 0.1 Å, and hollows of different stacking aren't told apart. Wavenumbers are with the slab held still, so by the reduced mass the stretch of a bond to one of its atoms is too low, by up to about half where that atom is much the lighter. The layer is held still too, so the stretch of a heavy atom's bond to one of its light atoms can be several times too low. The layer's copies are spectators, and whatever the equation names is added to them. Every structure has that same count, which stay whole on the slab but are arranged anew, and its energy is taken against the layer alone, as its own search arranged it, which needn't be the lowest way. What is added can squeeze the spectators into the rest of a small cell, which can cost more than on a wide face at this coverage. Only a metal atom that is added, bare or in a complex, may bond to spectators, and not if one of its ligands is their like. Any other bond to one counts as another species, and so as another step. Whether such a layer would form, or last at a process's temperature, isn't tested here.", "the_layer_alone_in_rev-vdW-DF2": {"copies_by_their_bonds": {"O to 3 Ir": 6}}, "known_errors": ["Against 9 binding energies of H, O and small molecules on Ru, Rh and Ir, derived from measurements, the mean absolute error was 0.33 eV (29% of the mean size) in rev-vdW-DF2, 0.49 (43%) in r²SCAN+rVV10, 0.33 (29%) in optB88-vdW and 0.29 (25%) in RPBE. In rev-vdW-DF2, all of them were too strong. RPBE's error is mostly that of NH₃ and two alkanes, which it binds too weakly or not at all. In rev-vdW-DF2, 7 differences between them of over 0.2 eV (0.61 on average) were 25% off, and 100% had the right sign. So rev-vdW-DF2 missed our pass mark (0.2 eV and 25%, with differences under 50% off and 85% right in sign). Trends between faces are barely tested. No measured case had a halogen, a precursor or a large ligand, or was on Mo or a compound.", "That check is of clean faces. Among spectators only two values were checked, water's binding among O on Ru and CO's barrier to burning among O on Rh (with 0.44 of a layer, against the measured 0.5), and the mean absolute error was 0.18 eV (20% of the mean size) in rev-vdW-DF2, 0.33 (37%) in r²SCAN+rVV10, 0.18 (21%) in optB88-vdW and 0.27 (30%) in RPBE. These are too few for a pass.", "A lower arrangement may exist. A fragment that is no step's reactant has seldom had such a start.", "Of 161 random states and tops on covered faces, a search twice as long from another seed found one lower by over 0.1 eV for 29 (18%), by 1.12 eV at most, and only a higher one for 25. It found one for 1 of the 2 that had none.", "In 14 random cases with no spin in the narrower cells, VASP's r²SCAN+rVV10 gave the saddles' heights over their two ends within 0.008 eV of this program's on average (1.0% of their mean size), and 0.04 eV at worst."], "search": "The learned potential PET-MAD relaxed 56 starts, and then 32 changes to the lowest. Some were set aside, as it broke up (5 starts). Another learned potential relaxed the lowest again. DFT relaxed 5 of the proposed structures.", "reaction": "6 CH4(g) → CCHCHCHCC* + 10.5 H2(g)", "its_energy_eV": {"covered": {"rev-vdW-DF2": 7.33, "r²SCAN+rVV10": 8.01, "optB88-vdW": 7.41, "RPBE": 9.2, "range": "1.87 eV, 23% of their mean size (0.68 eV without RPBE)", "signs": "agree"}, "clean": {"rev-vdW-DF2": 6.27, "r²SCAN+rVV10": 6.93, "optB88-vdW": 6.34, "RPBE": 8.01}}, "rise_from_the_clean_face_eV": {"rev-vdW-DF2": 1.06, "r²SCAN+rVV10": 1.08, "optB88-vdW": 1.07, "RPBE": 1.19, "range": "0.13 eV, 12% of their mean size (0.02 eV without RPBE)", "signs": "agree"}, "in_rev-vdW-DF2": {"bonded": "C to 3 Ir (×2); C to 1 Ir", "bonded_on_the_clean_face": "C to 3 Ir (×2); C to 1 Ir", "bonds_to_the_slab_Å": {"C1–Ir(s)": [1.98, 1.98, 2.17], "C2–Ir(s)": [2.08], "C9–Ir(s)": [2.01, 2.03, 2.04]}, "own_bonds_Å": {"C1–C2": 1.36, "C2–C3": 1.35, "C3–H4": 1.09, "C3–C5": 1.42, "C5–H6": 1.09, "C5–C7": 1.37, "C7–H8": 1.09, "C7–C9": 1.42}, "bader_charge_e": -0.48, "bader_charges_e": {"C1": -0.3, "C2": -0.16, "C3": 0.07, "H4": 0.07, "C5": 0.03, "H6": 0.05, "C7": 0.03, "H8": 0.07, "C9": -0.33}, "work_function_eV": {"the_layer_alone": 6.13, "with_it": 5.07}, "wavenumbers_cm-1": "88 193 197 344 361 396 440 446 515 573 607 632 719 823 843 944 972 1089 1166 1195 1337 1422 1476 1686 3059 3075 3098", "to_the_nearest_spectators_Å": ["C1–O(l) 2.76", "C1–O(l) 2.77", "C9–O(l) 3.07"], "structure_Å": "C1 0.00 0.00 1.28; C2 0.00 -1.05 2.13; C3 0.00 -1.53 3.40; H4 0.00 -0.82 4.22; C5 -0.01 -2.93 3.68; H6 -0.01 -3.24 4.72; C7 -0.02 -3.89 2.70; H8 -0.02 -4.95 2.98; C9 -0.02 -3.61 1.31; Ir(s) -0.01 -1.91 0.24; Ir(s) -1.37 0.64 0.01; Ir(s) 1.37 0.65 0.00; Ir(s) 1.35 -4.24 -0.06; Ir(s) -1.37 -4.24 -0.07; O(l) 2.74 -0.28 1.25; O(l) -2.75 -0.29 1.25; O(l) -2.73 -5.05 1.27"}, "run_times": ["a search for a fragment's layers with the learned potential PET-MAD (114 atoms): 1,346 s on 16 vCPUs (AMD EPYC).", "anneals by molecular dynamics, and relaxations with a learned potential, and not DFT (102 atoms): 136 s on one shared H100.", "relaxations with a learned potential, and not DFT, 2 runs (102 to 111 atoms): 1 to 2 s each on one shared H100.", "rev-vdW-DF2 relaxation of a slab in our DFT code, 10 runs (102 to 111 atoms): 75 to 387 s each on 16 vCPUs (AMD EPYC, Intel Xeon).", "rev-vdW-DF2 single point on a slab in our DFT code, with a search for lower electronic states, 4 runs (102 to 111 atoms): 47 to 474 s each on 16 vCPUs (AMD EPYC).", "a search for a fragment's poses with the learned potential PET-MAD (105 atoms): 413 s on 16 vCPUs (AMD EPYC).", "a search for a fragment's poses among spectators with the learned potential PET-MAD (111 atoms): 309 s on 16 vCPUs (Intel Xeon).", "r²SCAN+rVV10 single point on a slab in our DFT code, with a search for lower electronic states, 2 runs (102 to 111 atoms): 278 to 536 s each on 16 vCPUs (AMD EPYC, Intel Xeon).", "optB88-vdW single point on a slab in our DFT code, with a search for lower electronic states, 2 runs (102 to 111 atoms): 84 to 97 s each on 16 vCPUs (AMD EPYC).", "RPBE single point on a slab in our DFT code, with a search for lower electronic states, 2 runs (102 to 111 atoms): 74 to 82 s each on 16 vCPUs (AMD EPYC).", "rev-vdW-DF2 force constants of an adsorbate by finite differences in our DFT code, 2 runs (111 atoms): 1,244 to 1,785 s each on 16 vCPUs (Intel Xeon)."]}